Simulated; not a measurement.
{"formula": "La2RhAu3Ge4", "space_group": "P-4m2", "property": "optical response and colour of a metal", "method": {"name": "r²SCAN", "program": "dft", "known_error": "In our tests on 21 metals, its reflectance near 633 nm missed the measured one by 4 percentage points in the median, but by 19 to 28 in copper, TiN and AuAl₂, and in an earlier test by 38 in VN."}, "notes": ["The spectrum is that of independent particles, without local fields or spin–orbit coupling. The free electrons' damping isn't calculated, but taken as 0.1 eV. The transitions between bands are smeared by 0.1 eV, and their lifetimes, which would smooth peaks and dips, are left out.", "A reflectance is a flat surface's at normal incidence, and the colour is that of its mirror reflection in daylight. They and ε are means over polarisations. The film is free-standing and has that mean ε, and the sunlight is AM1.5G. The sphere is far smaller than the wavelength, and a value for a range is a mean over photon energy.", "r²SCAN puts the filled d bands of Au too high, so any transitions from them begin too low, in a true metal by some tenths of an eV. r²SCAN misplaces the f levels of La, so the transitions from or to them are unreliable.", "The lowest plasmon is taken as the first energy at which ε₁ rises through zero with an ε₂ under 2, or under 5 if that zero is sharp. The strongest peak of energy loss can lie far higher. Over 8 eV ε₁ often grazes zero, so the plasmon can be many eV wide, and another zero could have counted. Its energy hasn't been tested against measurement."], "structure": {"cell": {"a": 4.422, "c": 10.463}, "sites": [["La", "2g", 0, 0.5, 0.2437], ["Rh", "1a", 0, 0, 0], ["Au", "1b", 0.5, 0.5, 0], ["Au", "2g", 0, 0.5, 0.634], ["Ge", "1c", 0.5, 0.5, 0.5], ["Ge", "1d", 0, 0, 0.5], ["Ge", "2g", 0, 0.5, 0.8767]], "relaxed_in": "r²SCAN", "starting_structure": "a calculated one from the Alexandria database"}, "values": {"unscreened_plasma_energy_of_free_electrons_eV": 4.05, "least_unscreened_plasma_energy_over_polarisations_eV": 3.22, "polarisation_of_plasmon_and_onset": "across c", "lowest_plasmon_eV": 13.16, "interband_onset_eV": null, "reflectance_percent": {"450 nm": 49, "550 nm": 52, "633 nm": 52, "650 nm": 53}, "permittivity_at_633_nm": {"ε1": -0.78, "ε2": 17}, "interband_ε2": {"0.5 eV": 64, "0.75 eV": 38, "1 eV": 23, "1.25 eV": 19, "1.5 eV": 21, "2 eV": 16, "3 eV": 11, "5 eV": 8.2}, "plasmonic_quality_−ε1/ε2_at_633_nm": 0.05, "colour_CIELAB": {"L*": 77, "a*": -2, "b*": 3, "C*": 4}, "sunlight_absorbed_by_an_opaque_piece_percent": 42, "daylight_through_a_10_nm_film_percent": 27, "width_of_hyperbolic_range_eV": 0.0, "absorption_of_a_small_sphere_in_water_um2_per_um3": {"400 to 700 nm": 18, "700 to 1350 nm": 6.5}, "mean_interband_ε2_from_800_to_2500_nm": 30}, "ground_state": {"method": "r²SCAN", "program": "dft", "energy_above_hull_meV_per_atom": 59, "magnetic_order": "none"}, "notes_on_the_results": {"notes": ["The free electrons' plasma energy is 4.05 eV (4.4 across c and 3.2 along c). The plasmon is given for light polarised across c, where the crystal conducts best. That polarisation's ε₁ first rises through zero at 3.69 eV, but with an ε₂ of 9.3 that is too damped to count as a plasmon. The lowest zero that is sharp, or has little loss, is the plasmon at 13.16 eV.", "For light polarised across c, the ε₂ of the transitions between bands is already over 1 at 0.3 eV, the lowest energy that is looked at, so no onset is given. A clear window, in which it stays under 1 just above the plasmon, is looked for only where the plasmon lies under 5 eV.", "At 633 nm, by axis, ε is −3.4 + 16i across c and 4.4 + 17i along c. Depending on the polarisation, it reflects 55% across c and 48% along c, a contrast of 7 points.", "The absorption of a small sphere of it in water has no strong, clear peak between 0.5 and 5 eV, but rises to 59 μm² per μm³ by 5 eV. The sphere's plasmon needs ε₁ near −3.5 and a small ε₂.", "From 1.46 eV to 3.68 eV, ε₁ is negative for one polarisation and positive for another, and that is the widest of several such stretches. But to count as hyperbolic it has to be larger in size than ε₂ in both, and no such range is 0.05 eV wide. Within that stretch it comes nearest at 1.60 eV, where ε is −7.0 + 23i across c and 5.8 + 13i along c."]}, "run_times": {"this_property": ["r²SCAN single point with independent-particle optics (10 atoms, 294 k-points, 147-point k-mesh for the optics, 166 bands, k·p interpolation between the k-points): 1.9 min on 4 vCPUs (AMD EPYC)."]}}